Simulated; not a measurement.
{"formula": "LaScO3", "space_group": "Pnma", "property": "Seebeck coefficient against doping and temperature", "of": {"carriers": "electrons"}, "method": {"name": "Boltzmann equation at a constant relaxation time, on HSE06's bands with spin–orbit coupling, as our own script fitted them to its levels and r²SCAN's", "program": "The DFT code and BoltzTraP2 26.3.1", "known_error": "In our only tests with gaps over 1 eV in r²SCAN, on three oxides and TiCoSb, whose gaps reach 2.2 eV, it fell short of all 14 measured coefficients, typically by a third. Our checks add no k-points between the lines that a note describes, so a value can occasionally be off by several times what they show, above all where many bands cross near an edge, as in a supercell."}, "notes": ["Each mass is that of one parabolic band with as many electrons and the same conductivity or Seebeck coefficient.", "The values without an axis are for grains of all orientations side by side.", "While one sign of carrier conducts, the coefficient depends on how the relaxation time changes with energy, and not on its length. The second set of values has scattering in proportion to the density of states, which in doped crystals missed measurements by more, nearly always falling short, and sometimes had the wrong sign.", "Doping only moves the Fermi level in the static crystal's bands, which is crude at 10²¹ per cm³. Phonon drag and polarons are left out, and whether the crystal can be so doped or so heated isn't calculated.", "The remaining notes are on the crystal's structure and ground state.", "The gap in r²SCAN is typically 20 to 30% too narrow, by our tests."], "values": {"net_doping_per_cm3": [1e+18, 1e+19, 1e+20, 1e+21], "seebeck_coefficient_microvolt_per_K": {"300 K": [-539, -343, -163, -62], "600 K": [-652, -454, -264, -121], "900 K": [-725, -527, -333, -164]}, "seebeck_coefficient_with_scattering_by_density_of_states_microvolt_per_K": {"300 K": [-483, -287, -110, -15], "600 K": [-575, -378, -188, -43], "900 K": [-635, -437, -243, -77]}, "seebeck_coefficient_by_axis_microvolt_per_K": {"a": {"300 K": [-530, -333, -153, -62], "600 K": [-645, -448, -260, -133], "900 K": [-731, -534, -341, -181]}, "b": {"300 K": [-543, -346, -166, -56], "600 K": [-649, -451, -260, -104], "900 K": [-710, -512, -317, -142]}, "c": {"300 K": [-547, -351, -173, -72], "600 K": [-670, -472, -282, -139], "900 K": [-746, -548, -353, -181]}}, "conductivity_over_relaxation_time_1e18_per_ohm_m_s": {"300 K": [0.02, 0.2, 1.9, 17], "600 K": [0.018, 0.18, 1.8, 16], "900 K": [0.016, 0.16, 1.6, 14]}, "conductivity_over_relaxation_time_by_axis_1e18_per_ohm_m_s": {"a": {"300 K": [0.022, 0.22, 2.0, 15], "600 K": [0.018, 0.18, 1.7, 15], "900 K": [0.016, 0.16, 1.6, 14]}, "b": {"300 K": [0.029, 0.29, 2.8, 24], "600 K": [0.026, 0.26, 2.6, 22], "900 K": [0.022, 0.22, 2.2, 18]}, "c": {"300 K": [0.01, 0.1, 1.0, 10], "600 K": [0.01, 0.1, 1.0, 10], "900 K": [0.01, 0.1, 1.0, 9.8]}}, "fermi_level_above_the_conduction_band_bottom_eV": {"300 K": [-0.1, -0.04, 0.04, 0.2], "600 K": [-0.25, -0.13, -0.01, 0.18], "900 K": [-0.45, -0.27, -0.08, 0.14]}, "conductivity_mass_in_electron_masses": {"300 K": [1.4, 1.4, 1.4, 1.7], "600 K": [1.5, 1.6, 1.6, 1.8], "900 K": [1.8, 1.8, 1.8, 2.0]}, "seebeck_mass_in_electron_masses": {"300 K": [1.4, 1.4, 1.5, 2.1], "600 K": [1.7, 1.7, 1.8, 2.3], "900 K": [2.0, 2.0, 2.0, 2.3]}, "highest_power_factor_over_relaxation_time_1e10_W_per_m_K2_s": {"300 K": 6.2, "600 K": 23, "900 K": 38}, "doping_at_that_power_factor_per_cm3": {"300 K": 1e+21, "600 K": 1e+21, "900 K": 1e+21}, "seebeck_coefficient_at_that_power_factor_microvolt_per_K": {"300 K": -62, "600 K": -121, "900 K": -164}, "with_a_coefficient_of_at_least_100_microvolt_per_K": {"highest_power_factor_over_relaxation_time_1e10_W_per_m_K2_s": {"300 K": 5.7}, "doping_at_that_power_factor_per_cm3": {"300 K": 3e+20}, "seebeck_coefficient_at_that_power_factor_microvolt_per_K": {"300 K": -102}}, "gap_of_these_bands_eV": 5.83}, "structure": {"cell": {"a": 5.795, "b": 8.097, "c": 5.678}, "sites": [["La", "4c", 0.0439, 0.25, 0.4891], ["Sc", "4a", 0, 0, 0], ["O", "4c", 0.4678, 0.25, 0.5979], ["O", "8d", 0.2041, 0.5521, 0.7042]], "relaxed_in": "r²SCAN", "starting_structure": "a measured one from the Crystallography Open Database"}, "ground_state": {"method": "r²SCAN", "program": "dft", "energy_above_hull_meV_per_atom": 0, "magnetic_order": "none"}, "notes_on_the_results": {"notes": ["The bands are r²SCAN's, corrected by a fit to HSE06's own levels at 50 k-points. Near the edges the fit misses a point that is left out of it by about 11 meV, on average.", "The bands have a gap of 5.83 eV, against a gap of 4.49 eV in r²SCAN with spin–orbit coupling. HSE06 places f bands only roughly, so these results would be unreliable if the narrow f bands of La lay near a band edge, which this calculation doesn't tell.", "Within 0.3 eV of their bottom, the conduction bands have minima at Γ (one valley), at Γ (one valley, 0.18 eV higher) and at Γ (one valley, 0.28 eV higher).", "The sums count the calculated bands' states within 1.2 eV of the band edges, with BoltzTraP2's limit on the Fermi function's argument (fd._FD_XMAX) set to 60. For the second set, our script finds the mean squared velocity at each energy in bins of 0.005 meV, on up to eight randomly shifted k-meshes.", "BoltzTraP2 interpolated the bands from 293 k-points that symmetry leaves distinct, and misses further points near the edges by about 2 meV. The crystal's lattice planes lie up to 8.1 Å apart, so each k-point near a band edge was put on a line of 12 across the zone, at right angles to those planes. As a check, the sums were repeated with lines of half as many, and with a Fourier series that is smoother from one line to the next, each time with other random shifts. That changes the given tables of Seebeck coefficients and conductivities by 2% or less, with a coefficient's size taken as at least 86 μV/K and at most 500.", "The highest power factor is sought among the dopings of 10¹⁷ to 10²¹ per cm³ that give the coefficient the carriers' own sign, and leave the Fermi level within 0.5 eV of the gap. At 300, 600 and 900 K it is still rising at one of those limits. At 300 K its coefficient is under 100 μV/K in size, so the carriers' own conduction of heat would leave a poor thermoelectric."]}, "run_times": {"this_property": ["r²SCAN+SOC single point with band energies, 7 runs (20 atoms, 36 k-points): from 24 s (bands at 8 k-points) to 6.6 min (bands at 71 k-points) on 16 vCPUs, summing to 27 min.", "Gaussian-process model of a hybrid's correction to the bands, 4 runs: 2 to 3 s each on 4 vCPUs (Intel Xeon), summing to 9 s.", "HSE06+SOC single point with band energies, 4 runs (20 atoms, 18 k-points, light settings): from 11 min to 19 min (both of those: bands at 12 k-points) on 32 vCPUs, summing to 59 min.", "BoltzTraP2, band interpolation and Boltzmann transport, 3 runs (20 atoms, 22 bands): from 39 s (162 irreducible k-points) to 44 s (293 irreducible k-points) on 4 vCPUs (AMD EPYC), summing to 2.1 min.", "BoltzTraP2, band interpolation and search for valleys (20 atoms, 22 bands, 85 irreducible k-points): 3 s on 4 vCPUs (AMD EPYC).", "Together these used 39 vCPU-hours."]}}